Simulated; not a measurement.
{"formula": "AuGaSb", "space_group": "P-1", "property": "electric field gradients and quadrupole couplings", "method": {"name": "r²SCAN", "program": "dft", "known_error": "These runs use's own PAW data, which differ from the ground state's."}, "notes": ["The gradients are for atoms at rest. Vzz is the tensor's principal value of largest size. A coupling is the size of eQVzz/h, for the isotope's tabulated quadrupole moment Q (Stone, IAEA, INDC(NDS)-0833, 2021).", "Spin–orbit coupling is left out, which can move the gradients at and beside Au and Sb. In our tests it moved some heavy elements' by next to nothing, and Bi's in Bi₂Se₃ by over half."], "caution": "Some of these results are doubtful; see the notes after them.", "values": {"sites": {"Au": {"Vzz_1e21_V_per_m2": -13.0, "asymmetry": 0.93, "Vzz_axis": "at 85° to its shortest bond (to Ga)", "isotope": "197Au", "quadrupole_coupling_size_MHz": 172, "highest_NQR_line_MHz": 97.7}, "Ga": {"Vzz_1e21_V_per_m2": -10.3, "asymmetry": 0.73, "isotope": "69Ga", "quadrupole_coupling_size_MHz": 42.5, "highest_NQR_line_MHz": 23.1}, "Sb": {"Vzz_1e21_V_per_m2": -7.96, "asymmetry": 0.87, "isotope": "121Sb", "quadrupole_coupling_size_MHz": 104, "highest_NQR_line_MHz": 28.2}}}, "structure": {"cell": {"a": 4.056, "b": 5.251, "c": 6.584, "alpha": 85.39, "beta": 76.92, "gamma": 89.44}, "sites": [["Au", "2i", 0.171, 0.4777, 0.2879], ["Ga", "2i", 0.3867, 0.774, 0.5427], ["Sb", "2i", 0.2715, 0.2108, 0.9419]], "relaxed_in": "r²SCAN", "starting_structure": "a calculated one from the Alexandria database"}, "ground_state": {"method": "r²SCAN", "program": "dft", "energy_above_hull_meV_per_atom": 121, "magnetic_order": "none"}, "notes_on_the_results": {"notes": ["By Löwdin's projections in the DFT code, Au's d orbitals hold 9.57 electrons, and dxy + dx²−y² − (dxz + dyz)/2 − dz² is +0.03, with z along the axis of Vzz. These counts move charge from anions to cations, so they compare only between sites with like neighbours, and to about 0.03 electron. A positive imbalance makes Vzz more positive, but uneven p orbitals, which aren't counted, often outweigh it.", "The gradient at Au is less sure than the known error says. Those of linear gold(I) were 11 to 38% too small, and those of square-planar gold(III) up to 1.9 mm/s off, most of all where the measured one is near zero.", "At Ga and Sb, a coarser mesh of k-points may change the gradient by up to a quarter, or by 0.04 × 10²¹ V/m² where it is small.", "Where the asymmetry is near 1, Vzz's sign and axis say little.", "The remaining notes are on the crystal's structure and ground state.", "Another structure of this formula, one built by analogy with a form of AuTlSb, in space group Pna2_1, lies 27 meV per atom below the crystal."]}, "run_times": {"this_property": ["r²SCAN single point with electric field gradients (6 atoms, 2,992 k-points): 60 s on 16 vCPUs (Intel Xeon).", "r²SCAN single point with electric field gradients on a coarser k-mesh as a check (6 atoms, 1,456 k-points): 20 s on 16 vCPUs (Intel Xeon).", "r²SCAN single point (6 atoms, 650 k-points): 29 s on 16 vCPUs (Intel Xeon).", "Together these used 29 vCPU-minutes."]}}